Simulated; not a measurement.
{"formula": "SmMgIn", "space_group": "P-62m", "property": "electric field gradients and quadrupole couplings", "method": {"name": "r²SCAN", "program": "our DFT code", "known_error": "In our tests on 74 crystals, 83 quadrupole couplings of various elements lay typically 10% from the measured ones, and within 25% four times in five, though small ones can be far off."}, "notes": ["The gradients are for atoms at rest. Vzz is the tensor's principal value of largest size. A coupling is the size of eQVzz/h, for the isotope's tabulated quadrupole moment Q (Stone, IAEA, INDC(NDS)-0833, 2021). A site's number counts its element's sites in the structure's order.", "Spin–orbit coupling is left out, which can move the gradients at and beside In. In our tests it moved some heavy elements' by next to nothing, and Bi's in Bi₂Se₃ by over half.", "In our tests on five metals of lanthanides with 4f in the core, each relaxed in both codes, our DFT code's and VASP's gradients at atoms other than the lanthanide and Pt differed by up to a quarter, and small ones and their asymmetries by more.", "Any hyperfine field from the 4f moments of Sm is left out.", "The remaining notes are on the crystal's structure and ground state.", "Sm is calculated as trivalent, with its 4f electrons held in the core, so their moment and levels are left out. Its PAW file is pslibrary's, regenerated with an added f projector that was set by agreement with VASP."], "caution": "Some of these results are doubtful; see the notes after them.", "structure": {"cell": {"a": 7.62, "c": 4.721}, "sites": [["Sm", "3f", 0.4319, 0, 0], ["Mg", "3g", 0.7588, 0, 0.5], ["In", "1a", 0, 0, 0], ["In", "2d", "1/3", "2/3", 0.5]], "relaxed_in": "r²SCAN", "starting_structure": "a measured one from the Crystallography Open Database"}, "values": {"sites": {"Sm": {"Vzz_1e21_V_per_m2": null}, "Mg": {"Vzz_1e21_V_per_m2": -0.27, "asymmetry": 0.83, "isotope": "25Mg", "quadrupole_coupling_size_MHz": 1.28, "highest_NQR_line_MHz": 0.348}, "In1": {"Vzz_1e21_V_per_m2": -2.61, "asymmetry": 0.0, "Vzz_axis": "along c", "isotope": "115In", "quadrupole_coupling_size_MHz": 48.6, "highest_NQR_line_MHz": 8.11}, "In2": {"Vzz_1e21_V_per_m2": -7.94, "asymmetry": 0.0, "Vzz_axis": "along c", "isotope": "115In", "quadrupole_coupling_size_MHz": 148, "highest_NQR_line_MHz": 24.7}}}, "ground_state": {"method": "r²SCAN", "program": "our DFT code", "energy_above_hull_meV_per_atom": 0, "magnetic_order_without_4f_moments": "none"}, "notes_on_the_results": {"notes": ["In 10²¹ V/m², Vzz comes out as −11.6 (asymmetry 0.95) at Sm. That isn't given as a value, since the 4f electrons are frozen as a round shell, which leaves out their own gradient.", "By Löwdin's projections, In1's p orbital along the axis of Vzz holds 1.25 electrons, and the two across it 1.09 each on average; In2's p orbital along the axis of Vzz holds 1.02 electrons, and the two across it 1.04 each on average. These counts move charge from anions to cations, so they compare only between sites with like neighbours, and to about 0.03 electron. In our tests an imbalance of under 0.2 electron followed the gradient poorly.", "At Mg, a coarser mesh of k-points may change the gradient by up to a quarter, or by 0.04 × 10²¹ V/m² where it is small.", "Where the asymmetry is near 1, Vzz's sign and axis say little.", "The remaining notes are on the crystal's structure and ground state.", "Learned potentials relaxed some other structures of this formula and put them higher, and DFT didn't calculate them, so one may still be lower."]}, "run_times": {"this_property": ["Our DFT code, r²SCAN single point with electric field gradients (9 atoms, 2,057 k-points): 18 s on 16 vCPUs (AMD EPYC).", "Our DFT code, r²SCAN single point with electric field gradients (9 atoms, 1,134 k-points): 41 s on 4 vCPUs (AMD EPYC).", "Our DFT code, r²SCAN single point (9 atoms, 539 k-points): 26 s on 4 vCPUs (AMD EPYC).", "Together these used 9.3 vCPU-minutes."]}}